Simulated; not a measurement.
{"formula": "Ag2S", "space_group": "Ama2", "property": "refractive index and optical absorption", "method": {"name": "r²SCAN by independent particles, moved to HSE06's gap, without excitons, local fields, phonons or spin–orbit coupling", "program": "dft", "known_error": "In our tests on 54 crystals with direct gaps over 1.2 eV, it missed the refractive index measured below the gap by 3% on average, while Abbe numbers were about a quarter too high, and absorption near the edge was often only half the measured."}, "notes": ["The onsets share the error of HSE06's gap. In our tests on 80 compounds of Cu or Ag, HSE06 missed the measured gap by 0.35 eV on average, and was usually too narrow.", "Coordinates of k are in the reciprocal axes of the conventional cell.", "The remaining notes are on the crystal's structure and ground state.", "r²SCAN puts Cu's and Ag's filled d levels too high, so such a compound's gap is typically 0.6 to 1.1 eV too narrow, and can close."], "caution": "Some of these results are doubtful; see the notes after them.", "values": {"refractive_index_at_long_wavelengths": 2.67, "electronic_permittivity": 7.15, "refractive_index_at_589_nm": 2.86, "refractive_index_at_589_nm_by_polarisation": {"along a": 2.76, "along b": 2.92, "along c": 2.95}, "birefringence_at_long_wavelengths": 0.192, "birefringence_at_589_nm": 0.196, "abbe_number": null, "onset_of_direct_absorption_at_1_per_μm_eV": 1.49, "onset_above_band_gap_eV": 0.06, "onset_of_direct_absorption_at_10_per_μm_eV": 2.67, "direct_absorption_at_589_nm_per_μm": 6.4, "efficiency_of_an_ideal_solar_cell_0.5_μm_thick_by_direct_absorption_percent": 30.3}, "measured": ["Measured on Ag2S (P21/c): refractive index 3.55 (at 589 nm).", "Measured on Ag2S (P21/c): refractive index 3.55 (at 589 nm, only one index listed)."], "structure": {"cell": {"a": 8.101, "b": 4.136, "c": 8.054}, "sites": [["Ag", "4a", 0, 0, 0], ["Ag", "4b", 0.25, 0.2104, 0.2366], ["S", "4b", 0.25, 0.1986, 0.5398]], "relaxed_in": "r²SCAN", "starting_structure": "a calculated one from the Alexandria database"}, "ground_state": {"method": "r²SCAN", "program": "dft", "energy_above_hull_meV_per_atom": 40, "magnetic_order": "none"}, "notes_on_the_results": {"notes": ["Every transition is moved up by 0.52 eV, which makes the least direct gap 1.49 eV, as in HSE06. The band gap in HSE06 is 1.44 eV, and without phonons nothing is absorbed between the two.", "The transition across r²SCAN's least direct gap, at a point near k = (0, 0.04, 0), is allowed: its Kane energy 2|p|²/m is 1.29 eV, as a mean over polarisations (0.00 along a, 3.8 along b and 0.06 along c).", "Some polarisation reaches 1 per μm at 1.49 eV, and at 1.71 eV all of them do, a spread of 0.21 eV. By axis, it is first reached at 1.68 eV along a, 1.49 eV along b and 1.71 eV along c.", "Up to 8 eV, the mean ε₂, smoothed by 0.1 eV, has a peak of 10 at 4.1 eV.", "Light of 589 nm lies above the direct gap, so the index there is the real part of a complex one, which we haven't tested and which can change fast with the wavelength. The mean index rises by 0.0611 from 656 to 486 nm, for an Abbe number of 30.5, which doesn't count, since the crystal absorbs at or near those wavelengths.", "Sunlight (AM1.5G) offers 31.3 mA/cm² above the band gap of 1.44 eV, of which a film 500 nm thick on a mirror, with no reflection at its front, absorbs 28.9 by direct transitions. With only the radiative loss of a perfect absorber with that gap, a film's efficiency would be 30.3%.", "The remaining notes are on the crystal's structure and ground state.", "The crystal lies 40 meV per atom above another structure of this formula, one from the Materials Project in space group Cmcm."]}, "run_times": {"this_property": ["HSE06 single point with band energies (6 atoms, 144 k-points, bands at 4 k-points): 27 s on 16 vCPUs (Intel Xeon).", "r²SCAN single point with independent-particle optics (6 atoms, 288 k-points, 144-point k-mesh for the optics, 70 bands, k·p interpolation between the k-points): 56 s on 4 vCPUs (Intel Xeon).", "r²SCAN single point with independent-particle optics (6 atoms, 288 k-points, 1 k-point for the optics, 10 empty bands): 26 s on 4 vCPUs (Intel Xeon).", "Together these used 13 vCPU-minutes."]}}